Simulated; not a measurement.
{"formula": "Tl2CdGeTe4", "space_group": "I-42m", "property": "refractive index and optical absorption", "method": {"name": "r²SCAN+rVV10 by independent particles, moved to HSE06's gap, without excitons, local fields, phonons or spin–orbit coupling", "program": "dft", "known_error": "In our tests on 54 crystals with direct gaps over 1.2 eV, it missed the refractive index measured below the gap by 3% on average, while Abbe numbers were about a quarter too high, and absorption near the edge was often only half the measured."}, "notes": ["If p, d or f levels of Tl and Te form a band edge, spin–orbit coupling mixes them, which can brighten a weak or forbidden transition, though not one that parity forbids, and can shrink the spread between polarisations.", "Coordinates of k are in the reciprocal axes of the conventional cell."], "caution": "Some of these results are doubtful; see the notes after them.", "structure": {"cell": {"a": 8.443, "c": 7.102}, "sites": [["Tl", "4c", 0, 0.5, 0], ["Cd", "2a", 0, 0, 0], ["Ge", "2b", 0, 0, 0.5], ["Te", "8i", 0.174, 0.174, 0.2753]], "relaxed_in": "r²SCAN+rVV10", "starting_structure": "a measured one from the Crystallography Open Database"}, "values": {"refractive_index_at_long_wavelengths": 3.44, "electronic_permittivity": 11.8, "refractive_index_at_589_nm": 4.06, "refractive_index_at_589_nm_by_polarisation": {"across c": 3.76, "along c": 4.6}, "birefringence_at_long_wavelengths": 0.102, "birefringence_at_589_nm": 0.847, "abbe_number": null, "onset_of_direct_absorption_at_1_per_μm_eV": 1.27, "onset_above_band_gap_eV": 0.56, "onset_of_direct_absorption_at_10_per_μm_eV": 1.81, "direct_absorption_at_589_nm_per_μm": 20, "efficiency_of_an_ideal_solar_cell_0.5_μm_thick_by_direct_absorption_percent": 14.6}, "ground_state": {"method": "r²SCAN+rVV10", "program": "dft", "energy_above_hull_meV_per_atom": 0, "magnetic_order": "none"}, "notes_on_the_results": {"notes": ["Every transition is moved up by 0.22 eV, which makes the least direct gap 0.76 eV, as in HSE06. The band gap in HSE06 is 0.71 eV, and without phonons nothing is absorbed between the two.", "The transition across r²SCAN+rVV10's least direct gap, at a point near k = (0, 0, 0.82), is forbidden or nearly so: its Kane energy 2|p|²/m is under 0.01 eV. The first transition at that point whose mean Kane energy is 1 eV or more lies 1.86 eV higher.", "Direct absorption that is under 1 per μm, but can still matter in a thick piece, begins at the least direct gap of 0.76 eV.", "Some polarisation reaches 1 per μm at 1.24 eV, and at 1.55 eV all of them do, a spread of 0.31 eV. By axis, it is first reached at 1.24 eV across c and 1.55 eV along c.", "Up to 8 eV, the mean ε₂, smoothed, has a peak of 19 at 4.1 eV.", "Light of 589 nm lies above the direct gap, so the index there is the real part of a complex one, which we haven't tested and which can change fast with the wavelength. The mean index rises by 0.0540 from 656 to 486 nm, for an Abbe number of 56.3, which doesn't count, since the crystal absorbs at or near those wavelengths.", "Sunlight (AM1.5G) offers 60.2 mA/cm² above the band gap of 0.71 eV, of which a film 500 nm thick on a mirror, with no reflection at its front, absorbs 37.6 by direct transitions. With only the radiative loss of a perfect absorber with that gap, a film's efficiency would be 14.6%.", "Spin–orbit coupling, which is left out, narrows the least direct gap by 0.13 eV, and may move the onsets by as much.", "The onsets share the error of HSE06's gap. In our tests on 27 semiconductors to which it gave under 1 eV, HSE06 missed the measured gap by 0.2 eV on average.", "The remaining notes are on the crystal's structure and ground state.", "In r²SCAN+rVV10, a gap as narrow as this crystal's is often half the real one, or less."]}, "run_times": {"this_property": ["HSE06 single point with band energies (8 atoms, 4×4×4 k-mesh, bands at 5 k-points): 81 s on 16 vCPUs (AMD EPYC).", "r²SCAN+rVV10 single point with independent-particle optics, 2 runs (8 atoms, 5×5×5 k-mesh): 29 s (1 k-point for the optics, 14 empty bands) and 3.0 min (45 empty bands) on 4 vCPUs (AMD EPYC).", "Together these used 36 vCPU-minutes."]}}